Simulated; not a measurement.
{"formula": "MnRhAs", "space_group": "P-62m", "property": "orbital make-up of the electronic states", "method": {"name": "r²SCAN, with Löwdin's projections of the states", "program": "our DFT code", "known_error": "In our tests on 61 crystals, our DFT code and VASP agreed within 0.05 eV on a centre and 1 point on a share nine times in ten, but another choice of orbitals often changes a share by 10 to 60% of itself, and typically moves a centre by 0.1 eV, or by 0.3 for an early metal's d and 0.7 for a metal's p."}, "notes": ["Our DFT code projects the states on free atoms' orbitals, made orthogonal by Löwdin's method, and our own script averages over energy, so counts and shares are approximate.", "A shell's centre is the mean energy of the middle 80% of its filled states, over all its element's atoms, and its marks are the means around their 10% and 90% points. Its count includes its share of the bonds, so a formally empty shell has one too.", "Energies are from the Fermi level, and states are counted down to −12 eV, or −17 for As 4s and As 4p. A shell may have gaps between its marks, so its centre is a mean and needn't be a level. Weight in a distant band can pull a mark far out, and the centre too.", "Densities of states are of both spins, and are converged to about 5%, except beside narrow peaks and in dips. Those at the Fermi level are averaged over about 0.1 eV, so beside a steep edge they take in its tail.", "The rest of the states lies in shells that aren't named, such as most elements' outer s, or in no orbital, as between the atoms. Most metals' empty p shells aren't projected on, so their neighbours' counts and shares take in part of that weight.", "The remaining notes are on the crystal's structure and ground state.", "r²SCAN can give a metal moments that are too large, or that the real one lacks, and can choose the wrong order.", "r²SCAN's large moments on Mn made several metals' volumes over 5% too large in our tests."], "structure": {"cell": {"a": 6.472, "c": 3.723}, "sites": [["Mn", "3f", 0.4103, 0, 0], ["Rh", "3g", 0.7465, 0, 0.5], ["As", "1a", 0, 0, 0], ["As", "2d", "1/3", "2/3", 0.5]], "relaxed_in": "r²SCAN", "starting_structure": "a measured one from the Crystallography Open Database"}, "values": {"filled_shells": {"Mn 3d": {"electrons_per_atom": 5.5, "centre_eV": -3.3, "lower_mark_eV": -5.0, "upper_mark_eV": -1.4}, "Rh 4d": {"electrons_per_atom": 8.3, "centre_eV": -3.16, "lower_mark_eV": -5.8, "upper_mark_eV": -1.2}, "As 4s": {"electrons_per_atom": 1.6, "centre_eV": -12.66, "lower_mark_eV": -13.5, "upper_mark_eV": -7.7}, "As 4p": {"electrons_per_atom": 3.8, "centre_eV": -4.98, "lower_mark_eV": -7.0, "upper_mark_eV": -1.3}}, "states_at_the_fermi_level_per_eV_per_atom": 0.54, "mean_states_per_eV_per_atom_in_ranges_from_the_fermi_level": {"−1.5 to 0 eV": 0.52, "−0.3 to 0 eV": 0.37, "0 to 0.3 eV": 0.48, "0 to 1.5 eV": 0.54}, "shares_at_the_fermi_level_percent": {"Rh 4d": 42, "Mn 3d": 27, "As 4p": 23, "As 4s": 2, "the rest": 6}, "states_at_the_fermi_level_per_eV_per_atom_of_its_element": {"Mn 3d": 0.43, "Rh 4d": 0.67, "As 4s": 0.037, "As 4p": 0.38}}, "ground_state": {"method": "r²SCAN", "program": "our DFT code", "energy_above_hull_meV_per_atom": 0, "magnetic_order": "antiferromagnetic"}, "notes_on_the_results": {"notes": ["Within 1.5 eV of the Fermi level the density of states, per eV and atom and averaged over about 0.1 eV, is highest (1.21) at the upper end of that range. Within 1.5 eV of the Fermi level it is lowest (0.28) at −0.25 eV."]}, "run_times": {"this_property": ["Our DFT code, r²SCAN single point with density of states (18 atoms, 245 k-points, 1,296-point k-mesh for the density of states, spin-polarised): 70 s on 16 vCPUs (AMD EPYC)."]}}